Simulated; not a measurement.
{"formula": "CoZrBr6", "space_group": "C2/c", "property": "orbital make-up of the electronic states", "method": {"name": "r²SCAN+U+rVV10 (U = 2.3 eV on Co), with Löwdin's projections of the states", "program": "our DFT code", "known_error": "In our tests on eleven compounds of Cr to Ni, VASP's U, which acts on other orbitals than our DFT code's, gave the d states 1 to 9 points more of the valence edge, in one made the lowest empty state another band's, and moved the d states' centre up by up to 0.4 eV and the anion's p down by up to 0.6 in the five where those were compared, while another choice of orbitals often changes a share by 10 to 60% of itself."}, "notes": ["Our DFT code projects the states on free atoms' orbitals, made orthogonal by Löwdin's method, and our own script averages over energy, so counts and shares are approximate.", "A shell's centre is the mean energy of the middle 80% of its filled states, over all its element's atoms, and its marks are the means around their 10% and 90% points. Its count includes its share of the bonds, so a formally empty shell has one too.", "Energies are from the valence-band top, and states are counted down to −12 eV, or −17 for Zr 4d and Br 4p. A shell may have gaps between its marks, so its centre is a mean and needn't be a level. Weight in a distant band can pull a mark far out, and the centre too.", "The U lowers the filled states of the shell that it acts on and raises the empty ones, so these figures depend on its size.", "The shares of the highest filled and the lowest empty state are means over any states that are degenerate with them. Those within 0.3 eV can differ, since a flatter band nearby can outweigh that state.", "The rest of the states lies in shells that aren't named, such as most elements' outer s, or in no orbital, as between the atoms. Most metals' empty p shells aren't projected on, so their neighbours' counts and shares take in part of that weight.", "These states are calculated without spin–orbit coupling, which would split Br 4p.", "The remaining notes are on the crystal's structure and ground state.", "The crystal's structure is within 0.1 Å of space group P-31c.", "In our tests on five chlorides and bromides, the gap in r²SCAN with a U was up to 1.5 eV too narrow.", "r²SCAN+U+rVV10 can choose the wrong magnetic order, or give one to a crystal that really has none.", "With a U, an order of the d orbitals can distort a crystal far more than it really does."], "caution": "The crystal's structure or ground state is in some doubt; see the notes after the results.", "values": {"filled_shells": {"Co 3d": {"electrons_per_atom": 7.3, "centre_eV": -3.23, "lower_mark_eV": -4.7, "upper_mark_eV": -0.8}, "Zr 4d": {"electrons_per_atom": 2.5, "centre_eV": null, "lower_mark_eV": null, "upper_mark_eV": -1.1}, "Br 4p": {"electrons_per_atom": 5.4, "centre_eV": -1.66, "lower_mark_eV": -3.4, "upper_mark_eV": -0.3}}, "shares_within_0.3_eV_of_the_valence_band_top_percent": {"Br 4p": 89, "Co 3d": 9, "Zr 4d": 1, "the rest": 1}, "shares_within_0.3_eV_of_the_conduction_band_bottom_percent": {"Zr 4d": 48, "Co 3d": 38, "Br 4p": 10, "the rest": 5}, "shares_of_the_highest_filled_state_percent": {"Br 4p": 92, "Co 3d": 7, "the rest": 1}, "shares_of_the_lowest_empty_state_percent": {"Co 3d": 65, "Zr 4d": 28, "Br 4p": 5, "the rest": 3}}, "structure": {"cell": {"a": 6.543, "b": 11.38, "c": 12.472, "beta": 90.32}, "sites": [["Co", "4e", 0, 0.0014, 0.25], ["Zr", "4e", 0, 0.3335, 0.25], ["Br", "8f", 0.1494, 0.1659, 0.3725], ["Br", "8f", 0.1716, 0.1582, 0.8705], ["Br", "8f", 0.1775, 0.4938, 0.3713]], "relaxed_in": "r²SCAN+U+rVV10 (U = 2.3 eV on Co)", "starting_structure": "a calculated one, made by putting other elements into a structure from the Materials Project or the Crystallography Open Database and relaxing it with the learned potential PET-OMat"}, "ground_state": {"method": "r²SCAN+U+rVV10", "program": "our DFT code", "energy_above_hull_meV_per_atom": 3, "magnetic_order": "antiferromagnetic"}, "notes_on_the_results": {"notes": ["Part of Zr 4d lies far down, among the s bands, which pull its lower mark down to −10.1 eV, and can pull its centre too, which comes out at −2.82 eV, so neither is given as a value.", "The remaining notes are on the crystal's structure and ground state.", "The crystal's relaxation began in space group P-31c with 16 atoms in the primitive cell, and didn't keep that symmetry.", "The electrons with a U may settle in several states, and this is the lowest that a search found in this cell."]}, "run_times": {"this_property": ["Our DFT code, r²SCAN+U+rVV10 single point with density of states (16 atoms, 75 k-points, 500-point k-mesh for the density of states, spin-polarised): 3.2 min on 16 vCPUs (AMD EPYC)."]}}